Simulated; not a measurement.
{"formula": "YS", "space_group": "Fm-3m", "property": "vacancy", "of": {"defect": "S vacancy", "charge": 0}, "method": {"name": "r²SCAN supercell, relaxed in a fixed cell", "program": "dft", "known_error": "In 25 pure metals the vacancy's energy was 0.3 eV from the measured one on average and up to 1.1 eV off; no alloy or metallic compound was checked, and of magnetic compounds only two oxides, whose O vacancies were 0.3 and 0.9 eV too high."}, "notes": ["It is in a supercell of 54 atoms that repeats every 11.7 Å.", "Its cell was run without spin, so no moment was looked for.", "In the compound the chemical potential of S is at most its element's, and wherever it is lower, the vacancy costs less by as much."], "structure": {"cell": {"a": 5.526}, "sites": [["Y", "4a", 0, 0, 0], ["S", "4b", 0.5, 0.5, 0.5]], "relaxed_in": "r²SCAN", "starting_structure": "a measured one from the Crystallography Open Database"}, "values": {"formation_energy_with_its_atom_put_in_its_element_eV": 4.55, "the_same_with_no_atom_moved_eV": 4.64, "element_as": "orthorhombic S₈ (space group Fddd)", "change_of_net_moment_muB": null}, "ground_state": {"method": "r²SCAN", "program": "dft", "energy_above_hull_meV_per_atom": 0, "magnetic_order": "none"}, "notes_on_the_results": {"notes": ["Relaxing moves the nearest atoms: 6 Y by 0.02 Å inwards.", "A learned potential (PET-OMat) gave DFT its first guess, and found no other low minimum by pushing the atoms around this vacancy."]}, "run_times": {"this_property": ["The learned potential PET-OMat, relaxations of a supercell with a vacancy (53 atoms, 1 defect position): 28 s on 16 vCPUs (AMD EPYC).", "r²SCAN relaxation in a fixed cell, 2 runs (16 k-points, 4 steps): 11 s (54 atoms) and 16 s (53 atoms) on 16 vCPUs (AMD EPYC).", "r²SCAN single point, 3 runs: from 4 s (2 atoms, 432 k-points) to 23 s (53 atoms, 16 k-points) on 4 vCPUs (AMD EPYC), summing to 32 s.", "r²SCAN single point (53 atoms, 5×5×5 k-mesh): 22 s on 16 vCPUs (AMD EPYC).", "Together these used 23 vCPU-minutes.", "Its runs, timed or not, include those on the perfect crystal, but not any shared ones behind its element's energy."]}}